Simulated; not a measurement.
{"formula": "Lu3TaO7", "space_group": "C222_1", "property": "second-order optical susceptibility", "method": {"name": "r²SCAN perturbation theory to third order, for the electrons at low frequency with the ions held", "program": "The DFT code, with our own scripts for the figures over directions", "known_error": "In our tests on 17 crystals with gaps over 1.5 eV in r²SCAN, a main entry was typically 15% from the one measured with infrared light and at worst 3 times it, in NaNO₂, and small entries were far rougher."}, "notes": ["The response has local fields but no excitons, and keeps r²SCAN's own gap, which is about 3.9 eV on its k-mesh, though a mesh can miss the band edges.", "d is half of χ⁽²⁾, in Voigt's notation with x, y and z along a, b and c. Symmetry, and Kleinman's at low frequency, gives the entries that aren't listed, and all change sign in the inverted crystal.", "A powder's d is Kurtz and Perry's root mean square over orientations, which ignores phase matching. The largest d is a size, without its sign.", "Miller's ratio is the powder's d over the cube of the mean linear susceptibility.", "The values leave out spin–orbit coupling.", "The remaining notes are on the crystal's structure and ground state.", "In a wide-gap oxide of Ti, V, Nb, Ta, Mo or W, the gap in r²SCAN is typically 0 to 15% below the measured edge of absorption, by our tests.", "With spin–orbit coupling a gap in r²SCAN is usually too narrow, so it needn't be nearer the real one than the gap without."], "structure": {"cell": {"a": 7.437, "b": 10.325, "c": 7.306}, "sites": [["Lu", "4a", 0.0393, 0, 0], ["Lu", "8c", 0.2321, 0.2675, 0.7595], ["Ta", "4a", 0.5028, 0, 0], ["O", "4b", 0, 0.1291, 0.25], ["O", "4b", 0, 0.5727, 0.25], ["O", "4b", 0, 0.8596, 0.25], ["O", "8c", 0.1794, 0.3698, 0.0477], ["O", "8c", 0.2075, 0.3763, 0.475]], "relaxed_in": "r²SCAN", "starting_structure": "a calculated one from the Materials Project"}, "values": {"powder_d_pm_per_V": 0.2, "largest_d_with_pump_and_harmonic_polarised_alike_pm_per_V": 0.27, "light_polarised_for_that_d": "at θ = 55° from z and φ = 45° from x", "d_pm_per_V": {"d14": -0.24}, "refractive_indices_for_light_polarised": {"along a": 2.082, "along b": 2.09, "along c": 2.037}, "miller_ratio_pm_per_V": 0.006}, "ground_state": {"method": "r²SCAN", "program": "dft", "energy_above_hull_meV_per_atom": 14, "magnetic_order": "none"}, "notes_on_the_results": {"notes": ["The remaining notes are on the crystal's structure and ground state.", "Another structure of this formula, one built by analogy with a form of Er₃TaO₇, in space group P-1, lies 6 meV per atom below the crystal."]}, "run_times": {"this_property": ["r²SCAN DFPT Raman tensors and χ⁽²⁾ with their ground state (22 atoms, 3×3×3 k-mesh, 100-point k-mesh for the density and further k-points of its own for the field's response): 3.3 min on 16 vCPUs (AMD EPYC)."]}}